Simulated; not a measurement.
{"formula": "ScCuAs2", "space_group": "I4/mmm", "property": "orbital make-up of the electronic states", "method": {"name": "r²SCAN, with Löwdin's projections of the states", "program": "our DFT code", "known_error": "In our tests on 61 crystals, our DFT code and VASP agreed within 0.05 eV on a centre and 1 point on a share nine times in ten, but another choice of orbitals often changes a share by 10 to 60% of itself, and typically moves a centre by 0.1 eV, or by 0.3 for an early metal's d and 0.7 for a metal's p."}, "notes": ["Our DFT code projects the states on free atoms' orbitals, made orthogonal by Löwdin's method, and our own script averages over energy, so counts and shares are approximate.", "A shell's centre is the mean energy of the middle 80% of its filled states, over all its element's atoms, and its marks are the means around their 10% and 90% points. Its count includes its share of the bonds, so a formally empty shell has one too.", "Energies are from the Fermi level, and states are counted down to −12 eV, or −17 for Sc 3d, As 4s and As 4p. A shell may have gaps between its marks, so its centre is a mean and needn't be a level. Weight in a distant band can pull a mark far out, and the centre too.", "Densities of states are of both spins, and are converged to about 5%, except beside narrow peaks and in dips. Those at the Fermi level are averaged over about 0.1 eV, so beside a steep edge they take in its tail.", "The rest of the states lies in shells that aren't named, such as most elements' outer s, or in no orbital, as between the atoms. Most metals' empty p shells aren't projected on, so their neighbours' counts and shares take in part of that weight.", "The d shell of Sc is wide enough to take in part of the neighbours' states, so its weight in the filled states and at the Fermi level can be too high."], "caution": "The crystal's structure or ground state is in some doubt; see the notes after the results.", "structure": {"cell": {"a": 3.75, "c": 19.288}, "sites": [["Sc", "4e", 0, 0, 0.1175], ["Cu", "4d", 0, 0.5, 0.25], ["As", "4c", 0, 0.5, 0], ["As", "4e", 0, 0, 0.3347]], "relaxed_in": "r²SCAN", "starting_structure": "a calculated one from the Alexandria database"}, "values": {"filled_shells": {"Sc 3d": {"electrons_per_atom": 1.9, "centre_eV": -2.59, "lower_mark_eV": -8.1, "upper_mark_eV": -0.6}, "Cu 3d": {"electrons_per_atom": 9.7, "centre_eV": -3.23, "lower_mark_eV": -4.5, "upper_mark_eV": -1.8}, "As 4s": {"electrons_per_atom": 1.7, "centre_eV": -11.26, "lower_mark_eV": -13.4, "upper_mark_eV": -5.5}, "As 4p": {"electrons_per_atom": 3.8, "centre_eV": -3.62, "lower_mark_eV": -7.0, "upper_mark_eV": -0.9}}, "states_at_the_fermi_level_per_eV_per_atom": 0.19, "mean_states_per_eV_per_atom_in_ranges_from_the_fermi_level": {"−1.5 to 0 eV": 0.49, "−0.3 to 0 eV": 0.18, "0 to 0.3 eV": 0.16, "0 to 1.5 eV": 0.27}, "shares_at_the_fermi_level_percent": {"As 4p": 57, "Sc 3d": 23, "Cu 3d": 10, "As 4s": 6, "the rest": 4}, "states_at_the_fermi_level_per_eV_per_atom_of_its_element": {"Sc 3d": 0.17, "Cu 3d": 0.077, "As 4s": 0.021, "As 4p": 0.21}}, "ground_state": {"method": "r²SCAN", "program": "our DFT code", "energy_above_hull_meV_per_atom": 38, "magnetic_order": "none"}, "notes_on_the_results": {"notes": ["Within 1.5 eV of the Fermi level the density of states, per eV and atom and averaged over about 0.1 eV, is highest (0.73) at −1.30 eV. Within 1.5 eV of the Fermi level it is lowest (0.10) at +0.45 eV.", "The remaining notes are on the crystal's structure and ground state.", "Another structure of this formula, one built by analogy with a form of LuCuAs₂, in space group P4/nmm, lies 25 meV per atom below the crystal."]}, "run_times": {"this_property": ["Our DFT code, r²SCAN single point with density of states (8 atoms, 10×10×10 k-mesh, 18×18×18 k-mesh for the density of states): 33 s on 16 vCPUs (Intel Xeon)."]}}